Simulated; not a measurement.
{"formula": "Hf3NbAl8", "space_group": "R3m", "property": "electric field gradients and quadrupole couplings", "method": {"name": "r²SCAN", "program": "dft", "known_error": "In our tests on 74 crystals, 83 quadrupole couplings of various elements lay typically 10% from the measured ones, and within 25% four times in five, though small ones can be far off."}, "notes": ["The gradients are for atoms at rest. Vzz is the tensor's principal value of largest size. A coupling is the size of eQVzz/h, for the isotope's tabulated quadrupole moment Q (Stone, IAEA, INDC(NDS)-0833, 2021). A site's number counts its element's sites in the structure's order.", "Spin–orbit coupling is left out, which can move the gradients at and beside Hf. In our tests it moved some heavy elements' by next to nothing, and Bi's in Bi₂Se₃ by over half."], "caution": "Some of these results are doubtful; see the notes after them.", "structure": {"cell": {"a": 5.218, "c": 25.581}, "sites": [["Hf", "3a", 0, 0, 0], ["Hf", "3a", 0, 0, 0.126], ["Hf", "3a", 0, 0, 0.5024], ["Nb", "3a", 0, 0, 0.6255], ["Al", "3a", 0, 0, 0.3134], ["Al", "3a", 0, 0, 0.8137], ["Al", "9b", 0.1664, 0.8336, 0.8971], ["Al", "9b", 0.1665, 0.8335, 0.3964]], "relaxed_in": "r²SCAN", "starting_structure": "a calculated one from the Alexandria database"}, "values": {"sites": {"Hf1": {"Vzz_1e21_V_per_m2": -1.2, "asymmetry": 0.0, "isotope": "177Hf", "quadrupole_coupling_size_MHz": 97.8, "highest_NQR_line_MHz": 20.9}, "Hf2": {"Vzz_1e21_V_per_m2": -0.97, "asymmetry": 0.0, "isotope": "177Hf", "quadrupole_coupling_size_MHz": 78.7, "highest_NQR_line_MHz": 16.9}, "Hf3": {"Vzz_1e21_V_per_m2": 0.31, "asymmetry": 0.0, "isotope": "177Hf", "quadrupole_coupling_size_MHz": 25.6, "highest_NQR_line_MHz": 5.49}, "Nb": {"Vzz_1e21_V_per_m2": 0.24, "asymmetry": 0.0, "isotope": "93Nb", "quadrupole_coupling_size_MHz": 1.86, "highest_NQR_line_MHz": 0.31}, "Al1": {"Vzz_1e21_V_per_m2": 0.15, "asymmetry": 0.0, "Vzz_axis": "along c", "isotope": "27Al", "quadrupole_coupling_size_MHz": 0.529, "highest_NQR_line_MHz": 0.159}, "Al2": {"Vzz_1e21_V_per_m2": 0.61, "asymmetry": 0.0, "Vzz_axis": "along c", "isotope": "27Al", "quadrupole_coupling_size_MHz": 2.17, "highest_NQR_line_MHz": 0.65}, "Al3": {"Vzz_1e21_V_per_m2": 0.37, "asymmetry": 0.7, "Vzz_axis": "at 26° to its shortest bond (to Al)", "isotope": "27Al", "quadrupole_coupling_size_MHz": 1.31, "highest_NQR_line_MHz": 0.364}, "Al4": {"Vzz_1e21_V_per_m2": 0.43, "asymmetry": 0.87, "Vzz_axis": "at 31° to its shortest bond (to Al)", "isotope": "27Al", "quadrupole_coupling_size_MHz": 1.51, "highest_NQR_line_MHz": 0.409}}}, "ground_state": {"method": "r²SCAN", "program": "dft", "energy_above_hull_meV_per_atom": 32, "magnetic_order": "none"}, "notes_on_the_results": {"notes": ["By Löwdin's projections, Al2's p orbital along the axis of Vzz holds 0.68 electrons, and the two across it 0.83 each on average; Al3's p orbital along the axis of Vzz holds 0.69 electrons, and the two across it 0.82 each on average; Al4's p orbital along the axis of Vzz holds 0.69 electrons, and the two across it 0.82 each on average. These counts move charge from anions to cations, so they compare only between sites with like neighbours, and to about 0.03 electron. In our tests an imbalance of under 0.2 electron followed the gradient poorly.", "At Hf1, Hf2, Hf3 and Nb, a coarser mesh of k-points may change the gradient by up to a quarter, or by 0.04 × 10²¹ V/m² where it is small.", "Where the asymmetry is near 1, Vzz's sign and axis say little."]}, "run_times": {"this_property": ["r²SCAN single point with electric field gradients (12 atoms, 864 k-points): 14 s on 16 vCPUs (AMD EPYC).", "r²SCAN single point with electric field gradients (12 atoms, 500 k-points): 29 s on 4 vCPUs (AMD EPYC).", "r²SCAN single point (12 atoms, 500 k-points): 36 s on 4 vCPUs (AMD EPYC).", "Together these used 8.1 vCPU-minutes."]}}